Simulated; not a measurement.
{"formula": "Cs2CuZnCl6", "space_group": "I4/mmm", "property": "Bader charges", "method": {"name": "r²SCAN+U+rVV10 (U = 3 eV on Cu), with Bader's analysis of the density", "program": "our DFT code", "known_error": "In our tests on over 100 crystals, our DFT code's and VASP's mean charges of an element differed by 0.01 e in the median, and by about 0.3 e at most, in perchlorates, where our DFT code's match a calculation with all the electrons."}, "notes": ["A Bader charge is not an oxidation state: in a salt it's usually smaller, and in an alloy it also counts how the atoms share the space.", "Our own script averages the atoms' charges, and gives any maximum of the density on a bond between two like atoms of a non-metal or metalloid to those atoms.", "The remaining notes are on the crystal's structure and ground state.", "In our tests on five chlorides and bromides, the gap in r²SCAN with a U was up to 1.5 eV too narrow.", "r²SCAN+U+rVV10 can choose the wrong magnetic order, or give one to a crystal that really has none."], "values": {"mean_charges_e": {"Cs": 0.87, "Cu": 1.0, "Zn": 1.21, "Cl": -0.66}, "mean_basin_volumes_Å3": {"Cs": 34.2, "Cu": 11.5, "Zn": 11.2, "Cl": 27.8}}, "structure": {"cell": {"a": 7.056, "c": 10.364}, "sites": [["Cs", "4d", 0, 0.5, 0.25], ["Cu", "2a", 0, 0, 0], ["Zn", "2b", 0, 0, 0.5], ["Cl", "4e", 0, 0, 0.2867], ["Cl", "8h", 0.2304, 0.2304, 0]], "relaxed_in": "r²SCAN+U+rVV10 (U = 3 eV on Cu)", "starting_structure": "a calculated one from the Alexandria database"}, "ground_state": {"method": "r²SCAN+U+rVV10", "program": "our DFT code", "energy_above_hull_meV_per_atom": 30, "magnetic_order": "antiferromagnetic"}, "run_times": {"this_property": ["Our DFT code, r²SCAN+U+rVV10 single point with Bader charges (20 atoms, 108 k-points, spin-polarised): 64 s on 16 vCPUs (Intel Xeon)."]}}